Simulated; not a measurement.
{"formula": "Hf3As", "space_group": "C2/c", "property": "orbital make-up of the electronic states", "method": {"name": "r²SCAN, with Löwdin's projections of the states", "program": "our DFT code", "known_error": "In our tests on 61 crystals, our DFT code and VASP agreed within 0.05 eV on a centre and 1 point on a share nine times in ten, but another choice of orbitals often changes a share by 10 to 60% of itself, and typically moves a centre by 0.1 eV, or by 0.3 for an early metal's d and 0.7 for a metal's p."}, "notes": ["Our DFT code projects the states on free atoms' orbitals, made orthogonal by Löwdin's method, and our own script averages over energy, so counts and shares are approximate.", "A shell's centre is the mean energy of the middle 80% of its filled states, over all its element's atoms, and its marks are the means around their 10% and 90% points. Its count includes its share of the bonds, so a formally empty shell has one too.", "Energies are from the Fermi level, and states are counted down to −17 eV. A shell may have gaps between its marks, so its centre is a mean and needn't be a level. Weight in a distant band can pull a mark far out, and the centre too.", "Densities of states are of both spins, and are converged to about 5%, except beside narrow peaks and in dips. Those at the Fermi level are averaged over about 0.1 eV, so beside a steep edge they take in its tail.", "The rest of the states lies in shells that aren't named, such as most elements' outer s, or in no orbital, as between the atoms. Most metals' empty p shells aren't projected on, so their neighbours' counts and shares take in part of that weight.", "These states are calculated without spin–orbit coupling, which would split Hf 5d."], "values": {"filled_shells": {"Hf 5d": {"electrons_per_atom": 3.1, "centre_eV": -1.93, "lower_mark_eV": -5.8, "upper_mark_eV": -0.5}, "As 4s": {"electrons_per_atom": 1.4, "centre_eV": -12.34, "lower_mark_eV": -12.9, "upper_mark_eV": -9.6}, "As 4p": {"electrons_per_atom": 3.7, "centre_eV": -4.54, "lower_mark_eV": -6.1, "upper_mark_eV": -2.3}}, "states_at_the_fermi_level_per_eV_per_atom": 0.5, "mean_states_per_eV_per_atom_in_ranges_from_the_fermi_level": {"−1.5 to 0 eV": 0.89, "−0.3 to 0 eV": 0.47, "0 to 0.3 eV": 0.64, "0 to 1.5 eV": 0.6}, "shares_at_the_fermi_level_percent": {"Hf 5d": 88, "As 4p": 3, "the rest": 9}, "states_at_the_fermi_level_per_eV_per_atom_of_its_element": {"Hf 5d": 0.59, "As 4s": 0.009, "As 4p": 0.051}}, "structure": {"cell": {"a": 15.416, "b": 5.39, "c": 15.35, "beta": 90.32}, "sites": [["Hf", "8f", 0.0494, 0.2471, 0.0167], ["Hf", "8f", 0.058, 0.4815, 0.8333], ["Hf", "8f", 0.0831, 0.0397, 0.6919], ["Hf", "8f", 0.1551, 0.2766, 0.5106], ["Hf", "8f", 0.2336, 0.2346, 0.3015], ["Hf", "8f", 0.2392, 0.2898, 0.9052], ["As", "8f", 0.0839, 0.0211, 0.3718], ["As", "8f", 0.1222, 0.4558, 0.1676]], "relaxed_in": "r²SCAN", "starting_structure": "a measured one from the Crystallography Open Database"}, "ground_state": {"method": "r²SCAN", "program": "our DFT code", "energy_above_hull_meV_per_atom": 0, "magnetic_order": "none"}, "notes_on_the_results": {"notes": ["Within 1.5 eV of the Fermi level the density of states, per eV and atom and averaged over about 0.1 eV, is highest (1.22) at −0.95 eV. It stays above half of that from −2.12 to −0.33 eV, which reaches beyond those 1.5 eV. Within 1.5 eV of the Fermi level it is lowest (0.45) at −0.10 eV."]}, "run_times": {"this_property": ["Our DFT code, r²SCAN single point with density of states (32 atoms, 147 k-points, 845-point k-mesh for the density of states): 15 min on 16 vCPUs (AMD EPYC)."]}}